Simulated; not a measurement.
{"formula": "Ti2RuGa2", "space_group": "P4/mbm", "property": "electric field gradients and quadrupole couplings", "method": {"name": "r²SCAN", "program": "dft", "known_error": "In our tests on 74 crystals, 83 quadrupole couplings of various elements lay typically 10% from the measured ones, and within 25% four times in five, though small ones can be far off."}, "notes": ["The gradients are for atoms at rest. Vzz is the tensor's principal value of largest size. A coupling is the size of eQVzz/h, for the isotope's tabulated quadrupole moment Q (Stone, IAEA, INDC(NDS)-0833, 2021)."], "caution": "Some of these results are doubtful; see the notes after them.", "structure": {"cell": {"a": 6.583, "c": 3.475}, "sites": [["Ti", "4g", 0.1704, 0.6704, 0], ["Ru", "2b", 0, 0, 0.5], ["Ga", "4h", 0.3675, 0.8675, 0.5]], "relaxed_in": "r²SCAN", "starting_structure": "a calculated one from the Alexandria database"}, "values": {"sites": {"Ti": {"Vzz_1e21_V_per_m2": -2.21, "asymmetry": 0.02, "isotope": "49Ti", "quadrupole_coupling_size_MHz": 13.2, "highest_NQR_line_MHz": 2.83}, "Ru": {"Vzz_1e21_V_per_m2": 10.7, "asymmetry": 0.0, "isotope": "101Ru", "quadrupole_coupling_size_MHz": 118, "highest_NQR_line_MHz": 35.5}, "Ga": {"Vzz_1e21_V_per_m2": -2.51, "asymmetry": 0.1, "Vzz_axis": "at right angles to c", "isotope": "69Ga", "quadrupole_coupling_size_MHz": 10.4, "highest_NQR_line_MHz": 5.2}}}, "ground_state": {"method": "r²SCAN", "program": "dft", "energy_above_hull_meV_per_atom": 89, "magnetic_order": "none"}, "notes_on_the_results": {"notes": ["Among the atoms of Ga, Vzz lies along 2 different directions.", "By Löwdin's projections, Ga's p orbital along the axis of Vzz holds 0.93 electrons, and the two across it 0.85 each on average. These counts move charge from anions to cations, so they compare only between sites with like neighbours, and to about 0.03 electron. In our tests an imbalance of under 0.2 electron followed the gradient poorly.", "At Ti and Ru, a coarser mesh of k-points may change the gradient by up to a quarter, or by 0.04 × 10²¹ V/m² where it is small."]}, "run_times": {"this_property": ["r²SCAN single point with electric field gradients (10 atoms, 2,592 k-points): 19 s on 16 vCPUs (Intel Xeon).", "r²SCAN single point with electric field gradients (10 atoms, 1,176 k-points): 26 s on 4 vCPUs (AMD EPYC).", "r²SCAN single point (10 atoms, 576 k-points): 52 s on 4 vCPUs (Intel Xeon).", "Together these used 10 vCPU-minutes."]}}